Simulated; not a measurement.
{"formula": "Zr3SiO8", "space_group": "I-42m", "property": "relaxed structure and formation energy", "method": {"name": "r²SCAN", "program": "dft", "known_error": "On oxides and halides in our tests, it missed measured formation enthalpies by 0.07 eV per atom and volumes by 1% on average. Its competing phases and elements may have used any of our builds. Put on one zero, their energies agreed within 0.13 meV per atom in nine of ten, but about one magnetic run in fifty ended in another state."}, "notes": ["A learned potential took the relaxation's first steps, and DFT finished it. No distortion of lower symmetry was looked for, except any that an order of spins or orbitals brings, so the crystal may be unstable against one.", "The hull is built from a list of measured and predicted phases of these elements, in the same method. Most of those were relaxed by a learned potential and then loosely by DFT, which in a few left the potential's cell as it was.", "In our tests the cohesive energies of 22 transition metals missed by 0.4 eV per atom on average, and a compound carries its elements' errors in proportion.", "A label such as Zr1 counts that element's sites, in the structure's order.", "The formation energy is relative to ω-Zr (lower in r²SCAN than its usual form), diamond Si and O₂ molecules.", "Our list of phases has no other structure of this formula, so none was compared.", "The gap in r²SCAN is typically 20 to 30% too narrow, by our tests."], "values": {"formation_energy_eV_per_atom": -3.535, "energy_above_hull_meV_per_atom": 47, "cohesive_energy_eV_per_atom": 7.24, "band_gap_eV": 4.53, "gap_is_direct": false, "least_direct_gap_eV": 4.69, "density_g_per_cm3": 5.53, "volume_Å3_per_atom": 10.74, "magnetic_order": "none", "dimensions_of_bonding": 3, "is_polar": false, "nearest_neighbours_Å": {"Si–O": 1.66, "Zr–O": 2.03}, "neighbours": {"Zr1": "8 O (4 at 2.15 and 4 at 2.28 Å) [ZrO₈ triangular dodecahedron]", "Zr2": "8 O (4 at 2.03 and 4 at 2.49 Å)", "Si": "4 O at 1.66 Å [SiO₄ tetrahedron, angles 106 to 116°]", "O1": "3 Zr (2 at 2.03 and 1 at 2.15 Å)", "O2": "1 Si at 1.66 Å and 3 Zr (1 at 2.28 and 2 at 2.49 Å)"}, "shortest_distances_of_other_pairs_Å": {"Zr–Zr": 3.51, "Zr–Si": 3.51}, "lowest_mixture_of_other_formulas": [{"formula": "ZrO2", "space_group": "P2_1/c", "share_of_atoms": 0.5, "formation_energy_eV_per_atom": -3.742, "structure_is_from": "the Materials Project"}, {"formula": "ZrSiO4", "space_group": "I4_1/amd", "share_of_atoms": 0.5, "formation_energy_eV_per_atom": -3.422, "structure_is_from": "the Materials Project"}], "energy_above_that_mixture_meV_per_atom": 47}, "structure": {"cell": {"a": 4.966, "c": 10.455}, "sites": [["Zr", "2a", 0, 0, 0], ["Zr", "4d", 0, 0.5, 0.25], ["Si", "2b", 0, 0, 0.5], ["O", "8i", 0.1893, 0.1893, 0.1613], ["O", "8i", 0.201, 0.201, 0.4161]], "relaxed_in": "r²SCAN", "before_relaxation": {"source": "a calculated one from the Open Quantum Materials Database", "space_group": "I-42m", "cell": {"a": 4.989, "c": 10.471}, "sites": [["Zr", "2a", 0, 0, 0], ["Zr", "4d", 0, 0.5, 0.25], ["Si", "2b", 0, 0, 0.5], ["O", "8i", 0.1899, 0.1899, 0.16], ["O", "8i", 0.2005, 0.2005, 0.4149]]}}, "notes_on_the_results": {"notes": ["Through its 8 O, each Zr shares edges with 8 Zr, and corners with 4 Si. Through its 4 O, Si shares corners with 12 Zr.", "The relaxed crystal is itself among the listed phases, one built by analogy with a form of Zr₃GeO₈.", "No moments survive from a start with parallel spins.", "The band gap is indirect, from the zone-boundary point k = (0, 0, 1) to the zone-boundary point k = (0.5, 0.5, 0). The least direct gap lies at a point near k = (0.6, 0, 0). Here k is in the reciprocal axes of the conventional cell."]}, "run_times": {"relaxation_and_ground_state": ["The learned potential PET-MAD, first guess at the structure, which DFT may not use (12 atoms): 16 s on 4 vCPUs (Intel Xeon).", "r²SCAN single point, 2 runs (12 atoms): 6 s (288 k-points) and 9 s (75 k-points, spin-polarised) on 4 vCPUs.", "r²SCAN relaxation (12 atoms, 75 k-points, 5 steps): 7 s on 4 vCPUs (Intel Xeon Platinum 8488C).", "r²SCAN single point with band energies, 2 runs (12 atoms, 75 k-points): 5 s (bands at 16 k-points) and 16 s (bands at 55 k-points) on 4 vCPUs (AMD EPYC).", "Together these used 3.9 vCPU-minutes."]}}